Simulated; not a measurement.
{"formula": "KTi2F7", "space_group": "P2/m", "property": "surface energy and band edges", "of": {"face": "(0 0 1)", "termination": "half a plane of K, with F at 0.30 Å beneath it as cut"}, "method": {"name": "r²SCAN+U (U = 1.4 eV on Ti) on a slab", "program": "dft"}, "notes": ["The cut leaves half of one plane on each side, and a face that ends in a whole plane can have very different values.", "The cut breaks 20.8 K–F (2.76 to 3.11 Å) and 8.3 Ti–F (2.15 Å) bonds per nm², for the two new faces together.", "In the slab, the orbitals that have a U started from the crystal's own filling. The free atoms were slightly shaken. The outer ions' other fillings weren't searched, and one may lie lower.", "The slab is bare and stoichiometric. A learned potential (PET-OMat) chose its cut and starting positions, from which r²SCAN+U relaxed it.", "The remaining notes are on the crystal's structure and ground state.", "In our tests on five chlorides and bromides, the gap in r²SCAN with a U was up to 1.5 eV too narrow. We have tested no fluoride, whose gap may be several eV too narrow.", "r²SCAN+U can choose the wrong magnetic order, or give one to a crystal that really has none.", "A U can give moments to a compound with one d electron that really has none, as it does the metal SrVO₃, and VO₂, whose ions really pair.", "With a U, an order of the d orbitals can distort a crystal far more than it really does."], "caution": "Some of these results are doubtful; see the notes after them.", "values": {"surface_energy_J_per_m2": null, "ionisation_energy_eV": null, "electron_affinity_eV": null}, "structure": {"cell": {"a": 6.02, "b": 4.002, "c": 6.183, "beta": 116.64}, "sites": [["K", "1a", 0, 0, 0], ["Ti", "2n", 0.3085, 0.5, 0.6955], ["F", "1h", 0.5, 0.5, 0.5], ["F", "2m", 0.2975, 0, 0.6996], ["F", "2n", 0.0339, 0.5, 0.3296], ["F", "2n", 0.3374, 0.5, 0.0549]], "relaxed_in": "r²SCAN+U (U = 1.4 eV on Ti)", "starting_structure": "a calculated one from the Materials Project", "slab": {"atoms": 40, "thickness_A": 11.1, "surface_cell": {"a": 6.02, "b": 8.0, "gamma": 90.0}}}, "ground_state": {"method": "r²SCAN+U", "program": "dft", "energy_above_hull_meV_per_atom": 3, "magnetic_order": "antiferromagnetic"}, "notes_on_the_results": {"notes": ["The slab, or the cell that it's set against, may not have kept the crystal's state of spins and orbitals. So its figures are unreliable, and none is given as a value.", "The remaining notes are on the crystal's structure and ground state.", "The crystal's relaxation began in space group Cmmm with 10 atoms in the primitive cell, and didn't keep that symmetry."], "on_the_method": {"known_error": "None applies, since it gives no value."}}, "run_times": {"this_property": ["The learned potential PET-OMat, first guess at the structure, which DFT may not use (20 atoms): 9 s on 4 vCPUs (Intel Xeon).", "The learned potential PET-OMat, screening and relaxations of candidate slabs, 4 runs: from 90 s (at most 96 atoms, 1 face) to 7.5 min (at most 96 atoms, 10 faces) on 16 vCPUs, summing to 17 min.", "r²SCAN+U relaxation in a fixed cell, 6 runs (spin-polarised): from 38 s (20 atoms, 45 k-points, 7 steps) to 4.4 min (80 atoms, 4 k-points, cell with vacuum, 13 steps) on 16 vCPUs (AMD EPYC), summing to 12 min.", "r²SCAN+U single point, 5 runs (spin-polarised): from 10 s (20 atoms, 60 k-points) to 65 s (80 atoms, 6 k-points, cell with vacuum) on 16 vCPUs (AMD EPYC), summing to 2.8 min.", "r²SCAN+U single point, 2 runs (20 atoms, spin-polarised): 23 s (45 k-points) and 25 s (48 k-points) on 4 vCPUs.", "r²SCAN+U single point with band energies (20 atoms, 30 k-points, bands at 1 k-point, spin-polarised): 20 s on 4 vCPUs (Intel Xeon).", "HSE06 single point with band energies (20 atoms, 30 k-points, bands at 3 k-points, spin-polarised): 38 s on 16 vCPUs (AMD EPYC).", "Together these used 8.7 vCPU-hours.", "These runs were for 3 cuts of its faces together."]}}